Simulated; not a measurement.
{"material": "amorphous C₅₇Si₃₂H₁₁ at 2.362 g/cm³", "nominal_atomic_percent": {"C": 57.0, "H": 11.0, "Si": 32.0}, "how_its_cells_were_made": "Learned potentials (NEPs) cooled 6 melts of about 109 atoms (starting temperature 3500 to 4000 K) at 7.7 to 33 K/ps, at the stated density. Of several coolings of each, the amorphous one of lowest energy was annealed by the learned potential PET-MAD. The amorphous ones were 4 from NEP89 and 2 from the NEP fitted to PBEsol. VASP, in r²SCAN+rVV10 without spin, then relaxed each glass's atoms at 0 K. Springs hindered gas molecules from forming while it was hot. The density is an input. So fast a quench leaves far more dangling bonds than a real film has, and the composition may really crystallise or unmix.", "cell": "Number 4 of 6. One cell's values scatter about the glass's.", "atoms_in_the_cell": {"C": 62, "H": 12, "Si": 35}, "structure": {"method": "A learned potential's quench, last relaxed in r²SCAN+rVV10 by our DFT code.", "cubic_cell_side_angstrom": 10.694, "positions_angstrom": {"C": [[10.62, 8.32, 3.72], [0.09, 7.08, 4.22], [5.98, 2.92, 7.43], [10.3, 4.65, 8.89], [5.7, 4.81, 8.94], [4.77, 0.02, 6.17], [4.12, 7.55, 9.28], [6.94, 5.2, 6.87], [6.59, 9.07, 1.62], [2.85, 2.38, 5.49], [1.4, 7.26, 6.97], [2.83, 7.54, 2.96], [3.43, 1.69, 8.1], [6.52, 10.55, 1.36], [4.88, 1.94, 0.34], [10.03, 5.95, 4.61], [0.9, 1.64, 3.17], [8.86, 1.9, 6.11], [6.78, 0.6, 4.32], [6.03, 5.64, 7.83], [9.16, 9.69, 5.81], [1.41, 4.62, 3.58], [0.48, 8.3, 7.03], [0.23, 3.45, 8.46], [1.45, 9.95, 1.74], [6.44, 8.25, 6.99], [0.96, 5.94, 7.26], [5.89, 8.19, 0.81], [8.85, 8.48, 6.59], [0.54, 3.6, 0.76], [4.12, 5.2, 1.32], [5.37, 10.32, 9.09], [6.15, 3.39, 2.8], [9.34, 0.31, 3.07], [4.17, 0.88, 3.35], [9.94, 4.05, 0.57], [9.83, 3.67, 4.37], [8.82, 4.15, 5.24], [9.48, 4.66, 10.04], [9.63, 6.87, 8.33], [4.03, 5.27, 4.24], [7.09, 3.74, 6.82], [10.07, 0.61, 0.06], [9.83, 7.96, 7.43], [10.55, 5.82, 8.18], [5.37, 3.51, 8.65], [0.54, 0.73, 7.61], [1.88, 10.17, 5.03], [6.66, 6.34, 2.93], [2.38, 9.97, 0.68], [10.67, 4.76, 4.08], [8.5, 6.67, 9.16], [8.16, 3.24, 6.07], [1.18, 3.59, 7.38], [5.2, 8.57, 3.89], [7.8, 6.17, 6.2], [7.6, 7.64, 6.52], [3.81, 9.68, 0.96], [1.6, 4.74, 6.76], [8.38, 5.56, 9.99], [2.23, 10.37, 10.02], [8.81, 5.59, 5.36]], "H": [[2.81, 2.98, 1.92], [6.4, 1.95, 7.73], [3.07, 7.72, 9.04], [3.65, 5.33, 0.33], [7.24, 3.38, 2.69], [4.17, 6.63, 9.87], [9.28, 4.22, 1.43], [8.33, 10.24, 8.93], [1.12, 6.74, 4.2], [6.42, 4.58, 5.07], [7.71, 7.41, 9.13], [5.33, 2.66, 5.19]], "Si": [[3.17, 9.8, 6.47], [7.6, 0.37, 2.75], [1.91, 1.96, 7.08], [5.75, 6.39, 1.38], [10.02, 1.84, 4.23], [7.83, 0.37, 5.94], [5.35, 3.62, 1.15], [8.64, 0.86, 9.66], [2.6, 4.26, 5.11], [2.42, 1.1, 4.16], [9.1, 9.27, 3.96], [3.16, 7.55, 6.45], [1.45, 2.91, 10.02], [0.77, 0.59, 9.57], [1.39, 3.21, 2.35], [5.15, 10.33, 4.43], [5.59, 2.01, 3.87], [6.64, 5.06, 10.51], [4.26, 8.45, 2.25], [6.95, 8.1, 3.3], [3.96, 7.18, 4.44], [5.86, 4.98, 3.82], [3.45, 10.65, 8.68], [2.89, 5.64, 2.77], [6.3, 0.79, 10.32], [4.83, 8.94, 10.22], [0.39, 10.05, 6.29], [9.77, 1.88, 7.79], [6.14, 10.07, 7.33], [5.07, 7.18, 7.69], [1.59, 8.99, 3.31], [4.41, 1.87, 6.53], [4.6, 0.53, 1.58], [3.87, 2.67, 9.56], [0.03, 0.42, 1.78]]}}, "density": {"method": "It's an input.", "g_per_cm3": 2.36}, "pressure": {"method": "The static pressure at that density, in r²SCAN+rVV10 by our DFT code.", "known_error": "It was within 1.5 GPa of VASP's in 19 films. It depends on the quench, and isn't a prediction of a deposited film's stress.", "gpa": -0.2}, "thermal_conductivity": {"method": "Calculated by the harmonic theory of Allen and Feldman, in r²SCAN+rVV10 without spin, by our plane-wave PAW DFT code. That relaxed the cell's atoms again at its volume, to 0.003 eV/Å, and found its force constants by perturbation theory, at 500 eV and the k-point (¼, ¼, ¼). They were interpolated to 4×4×4 wavevectors. The long-ranged forces of the Born charges are left out in this cell, where the filled and empty levels at that k-point, which may be a defect's, lie within 0.5 eV, and the levels there are smeared by 0.05 eV. A mode's diffusivity sums its couplings to the others by the heat flux, and we gave that sum's delta function a Gaussian's standard deviation of 1.9 meV, which is four spacings of the lower half of the modes. The modes have Bose–Einstein statistics, and the structure is frozen at every temperature. Anharmonicity, the long free paths of sound waves, any electrons' heat and a film's interfaces are left out.", "known_error": "It failed its check, and can read far too low. For 17 films of silicon nitride, silicon and carbon at room temperature, it gave a median 0.7 of the measured value, and 0.4 to 1.0 for eight in ten. It told them apart no better than one constant does. Hydrogenated silicon came out at a third of the measured value, and a bulk diamond-like carbon at under a tenth. Three carbon films read 0.8 to 1.5 at room temperature, and 0.4 to 0.9 at 100 K.", "cautions": ["Some of these results are doubtful; see the notes after them."], "at_300_k_w_per_m_k": 1.03, "along_x_y_and_z_at_300_k_w_per_m_k": [1.0, 1.06, 1.01], "by_temperature_w_per_m_k": {"100 K": 0.429, "150 K": 0.665, "200 K": 0.831, "250 K": 0.945, "300 K": 1.03, "400 K": 1.12, "500 K": 1.18, "600 K": 1.21}, "notes_on_the_results": {"cautions": ["In this cell, halving or doubling the Gaussian changes the value at 100 K by 18%."]}}, "run_times": ["r²SCAN+rVV10 relaxation, perturbation theory and Allen–Feldman sums in our DFT code (109 atoms): 526 s on 16 vCPUs (AMD EPYC)."]}